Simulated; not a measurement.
{"fragment": "H", "formula": "H", "covered_by": "H*, 4 in the cell, or 2.6 a nm²", "face": "NiSi(111)", "about": "Part of a network of reactions for the thermal atomic layer deposition of NiSi on itself. The slab was cut from the crystal at rev-vdW-DF2's lattice (a = 5.156, b = 3.364, c = 5.600 Å), and is 8.2 Å thick, with its lowest 57% of atoms held and Ni and Si outermost. In rev-vdW-DF2 it had the lowest surface energy, by only 1 to 3%, of 39 endings of 9 low-index faces that aren't polar, each in its smallest cell, at chemical potentials midway between those of the film's equilibria with its two neighbouring solids. In rev-vdW-DF2's tests of this slab with Cl, CO and an adatom, a finer k-mesh than the energies' moved an energy of adsorption by up to 0.01 eV (0.8%), a wider cell (where the site was the same) by 0.009 eV (0.7%), and more held layers by 0.03 eV (2.3%), where the percentages are of those energies' mean size.", "method": "Plane-wave PAW DFT in our DFT code. rev-vdW-DF2 made the structures and vibrations, from starts that learned potentials proposed, and r²SCAN+rVV10, optB88-vdW and RPBE are single points on those structures. optB88-vdW is close kin to rev-vdW-DF2, so their agreement shows little. RPBE has no dispersion, so it binds large fragments too weakly, to the slab and to each other. A star marks what is adsorbed. Energies are electronic, with no zero-point energy unless they say so. PET-MAD ran with D3 dispersion. The slab is Ni56Si64, with its lowest 68 atoms held, in a cell of 1.54 nm² by 22.5 Å, with a dipole correction. Its k-mesh is 2×2 shifted for structures and 3×3 shifted for energies, which are extrapolated from a Gaussian smearing of 0.2 eV. Each energy had a search for lower electronic states. rev-vdW-DF2's also tested for a magnet, and the other methods have spin only where it found one. In a bond or a structure the slab's atoms are marked (s) and the layer's (l), and z is from the slab's highest atom under the layer alone. Atoms count as bonded within 1.22 times the sum of their covalent radii plus 0.1 Å, and hollows of different stacking aren't told apart. Wavenumbers are with the slab held still, so by the reduced mass the stretch of a bond to one of its atoms is too low, by up to about half where that atom is much the lighter. The layer is held still too, so the stretch of a heavy atom's bond to one of its light atoms can be several times too low. The layer's copies are spectators, and whatever the equation names is added to them. Every structure has that same count, which stay whole on the slab but are arranged anew, and its energy is taken against the layer alone, as its own search arranged it, which needn't be the lowest way. What is added can squeeze the spectators into the rest of a small cell, which can cost more than on a wide face at this coverage. Only a metal atom that is added, bare or in a complex, may bond to spectators, and not if one of its ligands is their like. Any other bond to one counts as another species, and so as another step. Whether such a layer would form, or last at a process's temperature, isn't tested here.", "the_layer_alone_in_rev-vdW-DF2": {"copies_by_their_bonds": {"H to 1 Si": 4}}, "known_errors": ["Against 9 binding energies of H, O and small molecules on Ru, Rh and Ir, derived from measurements, the mean absolute error was 0.33 eV (29% of the mean size) in rev-vdW-DF2, 0.49 (43%) in r²SCAN+rVV10, 0.33 (29%) in optB88-vdW and 0.29 (25%) in RPBE. In rev-vdW-DF2, all of them were too strong. RPBE's error is mostly that of NH₃ and two alkanes, which it binds too weakly or not at all. In rev-vdW-DF2, 7 differences between them of over 0.2 eV (0.61 on average) were 25% off, and 100% had the right sign. So rev-vdW-DF2 missed our pass mark (0.2 eV and 25%, with differences under 50% off and 85% right in sign). Trends between faces are barely tested. No measured case had a halogen, a precursor or a large ligand, or was on Mo or a compound.", "That check is of clean faces. Among spectators only two values were checked, water's binding among O on Ru and CO's barrier to burning among O on Rh (with 0.44 of a layer, against the measured 0.5), and the mean absolute error was 0.18 eV (20% of the mean size) in rev-vdW-DF2, 0.33 (37%) in r²SCAN+rVV10, 0.18 (21%) in optB88-vdW and 0.27 (30%) in RPBE. These are too few for a pass.", "A lower arrangement may exist. A fragment that is no step's reactant has seldom had such a start.", "Of 161 random states and tops on covered faces, a search twice as long from another seed found one lower by over 0.1 eV for 29 (18%), by 1.12 eV at most, and only a higher one for 25. It found one for 1 of the 2 that had none.", "In 14 random cases with no spin in the narrower cells, VASP's r²SCAN+rVV10 gave the saddles' heights over their two ends within 0.008 eV of this program's on average (1.0% of their mean size), and 0.04 eV at worst."], "search": "The learned potential PET-MAD relaxed 64 starts, and then 32 changes to the lowest. Some were set aside, as a spectator rose out of contact with the slab (4 starts). Another learned potential relaxed the lowest again. DFT relaxed 5 of the proposed structures.", "reaction": "0.5 H2(g) → H*", "its_energy_eV": {"covered": {"rev-vdW-DF2": -0.22, "r²SCAN+rVV10": -0.32, "optB88-vdW": -0.23, "RPBE": -0.09, "range": "0.23 eV, 107% of their mean size (0.10 eV without RPBE)", "signs": "agree"}, "clean": {"rev-vdW-DF2": -0.61, "r²SCAN+rVV10": -0.74, "optB88-vdW": -0.61, "RPBE": -0.53}}, "rise_from_the_clean_face_eV": {"rev-vdW-DF2": 0.39, "r²SCAN+rVV10": 0.43, "optB88-vdW": 0.39, "RPBE": 0.44, "range": "0.05 eV, 12% of their mean size (0.04 eV without RPBE)", "signs": "agree"}, "in_rev-vdW-DF2": {"bonded": "H to 1 Si", "bonded_on_the_clean_face": "H to 1 Si", "bonds_to_the_slab_Å": {"H1–Si(s)": [1.5]}, "bader_charge_e": -0.62, "work_function_eV": {"the_layer_alone": 4.91, "with_it": 4.91}, "wavenumbers_cm-1": "533 563 2037", "to_the_nearest_spectators_Å": ["H1–H(l) 3.53", "H1–H(l) 6.11", "H1–H(l) 6.48"], "structure_Å": "H1 0.00 0.00 1.45; Si(s) 0.26 -0.30 0.00; H(l) 2.61 2.36 1.20; H(l) -1.20 6.00 1.45; H(l) -5.79 -2.92 1.46"}, "notes": ["Some of the clean face's values are from a cell of another width."], "run_times": ["a search for a fragment's layers with the learned potential PET-MAD (157 atoms): 5,716 s on 16 vCPUs (Intel Xeon).", "anneals by molecular dynamics, and relaxations with a learned potential, and not DFT (124 atoms): 100 s on one shared H100.", "relaxations with a learned potential, and not DFT, 2 runs (124 to 125 atoms): 1 s each on one shared H100.", "rev-vdW-DF2 relaxation of a slab in our DFT code, 10 runs (124 to 125 atoms): 74 to 253 s each on 16 vCPUs (AMD EPYC, Intel Xeon).", "rev-vdW-DF2 single point on a slab in our DFT code, with a search for lower electronic states, 3 runs (124 to 125 atoms): 88 to 556 s each on 16 vCPUs (Intel Xeon).", "a search for a fragment's poses with the learned potential PET-MAD (121 atoms): 70 s on 16 vCPUs (AMD EPYC).", "a search for a fragment's poses among spectators with the learned potential PET-MAD (125 atoms): 185 s on 16 vCPUs (AMD EPYC).", "r²SCAN+rVV10 single point on a slab in our DFT code, with a search for lower electronic states, 2 runs (124 to 125 atoms): 242 to 254 s each on 16 vCPUs (AMD EPYC).", "optB88-vdW single point on a slab in our DFT code, with a search for lower electronic states, 2 runs (124 to 125 atoms): 63 to 87 s each on 16 vCPUs (AMD EPYC).", "RPBE single point on a slab in our DFT code, with a search for lower electronic states, 2 runs (124 to 125 atoms): 74 to 93 s each on 16 vCPUs (AMD EPYC, Intel Xeon).", "rev-vdW-DF2 force constants of an adsorbate by finite differences in our DFT code (125 atoms): 286 s on 16 vCPUs (Intel Xeon)."]}